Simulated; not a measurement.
{"formula": "Ba3Zn2(BO3)3F", "space_group": "Pnma", "property": "phonon spectrum", "method": {"name": "harmonic phonons by finite displacements in r²SCAN", "program": "Our DFT code for the forces and phonopy 4.13 for the interpolation, with our own scripts for the force constants and sums", "known_error": "In our tests of r²SCAN, 11 of 136 crystals with a measured structure had an imaginary mode, and in 7 crystals whose lowest mode was at 20i to 73i cm⁻¹, VASP's lay within 9 cm⁻¹ of it."}, "notes": ["The force constants are from frozen waves at 8 distinct wavevectors, on a superlattice that is at least 14 Å across.", "The LO–TO splitting is from Born charges and ε∞ found by perturbation theory in our DFT code with r²SCAN.", "The optical frequencies at Γ are without the shift of the longitudinal modes.", "The zone's boundary is listed only where a wave doubles the cell.", "The dispersion's lines are in the reciprocal axes of the conventional cell, and run from Γ up to the wave that doubles the primitive cell. A point with * is interpolated, which is least sure for the lowest branches, and can make a real mode imaginary. At ζ = 0 the longitudinal modes have their shift for that direction. A mode with * that lies below the lowest calculated one may be the interpolation's own error. Only the lowest and the highest modes are listed, and … stands for the rest.", "A negative frequency is an imaginary one.", "Wavevectors q are in the reciprocal axes of the conventional cell.", "The remaining notes are on the crystal's structure and ground state.", "The gap in r²SCAN is typically 20 to 30% too narrow, by our tests."], "caution": "Some of these results are doubtful; see the notes after them.", "values": {"has_imaginary_modes": true, "most_imaginary_frequency_cm-1": -19, "most_imaginary_at": "Γ", "highest_frequency_cm-1": 1375, "optical_frequencies_at_gamma_cm-1": [-19, -16, -9, 34, 37, 41, 48, 50, 55, 57, 59, 62, 64, 64, 65, 67, 70, 74, 75, 77, 81, 82, 82, 83, 84, 84, 86, 87, 87, 89, 89, 90, 91, 91, 93, 94, 94, 97, 100, 100, 102, 103, 104, 106, 106, 108, 112, 113, 115, 117, 117, 118, 129, 131, 131, 132, 134, 138, 143, 144, 145, 145, 152, 152, 153, 155, 155, 156, 159, 159, 159, 162, 164, 166, 166, 168, 169, 174, 175, 177, 182, 186, 187, 189, 190, 195, 195, 195, 199, 204, 208, 208, 209, 216, 218, 221, 222, 224, 229, 231, 232, 233, 242, 243, 244, 254, 258, 264, 270, 275, 276, 307, 309, 310, 310, 311, 313, 315, 316, 319, 321, 326, 330, 336, 352, 362, 367, 371, 374, 375, 376, 376, 380, 442, 443, 462, 465, 465, 466, 472, 475, 573, 574, 580, 582, 587, 591, 592, 592, 592, 592, 602, 604, 605, 605, 605, 607, 612, 612, 616, 618, 619, 620, 620, 621, 739, 739, 741, 741, 748, 748, 750, 750, 764, 764, 765, 765, 932, 932, 933, 934, 935, 935, 935, 936, 966, 966, 967, 968, 1189, 1192, 1195, 1233, 1238, 1239, 1240, 1247, 1251, 1255, 1256, 1256, 1260, 1262, 1266, 1271, 1283, 1283, 1287, 1307, 1322, 1329, 1333, 1372], "highest_longitudinal_frequency_at_gamma_cm-1": 1375, "frequencies_at_zone_boundary_cm-1": {"q = (0, 0, 1/2)": [-18, -18, 34, 34, 45, 45, 48, 48, 50, 50, 55, 55, 63, 63, 63, 63, 68, 68, 72, 72, 76, 76, 78, 78, 78, 78, 83, 83, 87, 87, 88, 88, 90, 90, 91, 91, 94, 94, 95, 95, 102, 102, 105, 105, 111, 111, 112, 112, 116, 116, 119, 119, 120, 120, 123, 123, 128, 128, 131, 131, 136, 136, 140, 140, 142, 142, 144, 144, 152, 152, 156, 156, 157, 157, 165, 165, 169, 169, 170, 170, 176, 176, 181, 181, 189, 189, 190, 190, 195, 195, 200, 200, 202, 202, 212, 212, 220, 220, 220, 220, 231, 231, 234, 234, 240, 240, 246, 246, 260, 260, 264, 264, 283, 283, 301, 301, 308, 308, 316, 316, 317, 317, 329, 329, 331, 331, 343, 343, 366, 366, 368, 368, 374, 374, 377, 377, 451, 451, 453, 453, 474, 474, 478, 478, 573, 573, 574, 574, 589, 589, 593, 593, 596, 596, 597, 597, 606, 606, 607, 607, 615, 615, 616, 616, 618, 618, 621, 621, 740, 740, 741, 741, 757, 757, 757, 757, 762, 762, 764, 764, 933, 933, 933, 933, 935, 935, 935, 935, 967, 967, 969, 969, 1191, 1191, 1206, 1206, 1244, 1244, 1244, 1244, 1250, 1250, 1251, 1251, 1270, 1270, 1291, 1291, 1292, 1292, 1302, 1302, 1312, 1312, 1331, 1331], "q = (1/2, 0, 0)": [-16, -16, 35, 35, 44, 44, 46, 46, 54, 54, 56, 56, 59, 59, 62, 62, 67, 67, 67, 67, 70, 70, 72, 72, 75, 75, 77, 77, 83, 83, 84, 84, 88, 88, 96, 96, 96, 96, 97, 97, 100, 100, 102, 102, 105, 105, 109, 109, 110, 110, 114, 114, 121, 121, 124, 124, 126, 126, 128, 128, 132, 132, 140, 140, 141, 141, 151, 151, 154, 154, 157, 157, 160, 160, 164, 164, 166, 166, 173, 173, 174, 174, 183, 183, 185, 185, 187, 187, 199, 199, 201, 201, 202, 202, 210, 210, 218, 218, 229, 229, 230, 230, 235, 235, 240, 240, 250, 250, 261, 261, 264, 264, 295, 295, 302, 302, 311, 311, 312, 312, 314, 314, 323, 323, 327, 327, 346, 346, 371, 371, 374, 374, 378, 378, 379, 379, 454, 454, 457, 457, 465, 465, 469, 469, 576, 576, 578, 578, 589, 589, 593, 593, 600, 600, 602, 602, 610, 610, 611, 611, 612, 612, 612, 612, 616, 616, 618, 618, 742, 742, 743, 743, 749, 749, 749, 749, 764, 764, 765, 765, 933, 933, 934, 934, 934, 934, 935, 935, 966, 966, 967, 967, 1190, 1190, 1200, 1200, 1244, 1244, 1244, 1244, 1256, 1256, 1257, 1257, 1266, 1266, 1278, 1278, 1297, 1297, 1314, 1314, 1323, 1323, 1334, 1334], "q = (0, 1/2, 0)": [-10, -10, 21, 21, 22, 22, 34, 34, 48, 48, 51, 51, 57, 57, 59, 59, 65, 65, 68, 68, 72, 72, 78, 78, 79, 79, 81, 81, 84, 84, 88, 88, 89, 89, 90, 90, 91, 91, 95, 95, 99, 99, 100, 100, 106, 106, 107, 107, 110, 110, 113, 113, 117, 117, 126, 126, 128, 128, 136, 136, 142, 142, 145, 145, 150, 150, 151, 151, 157, 157, 157, 157, 160, 160, 163, 163, 165, 165, 171, 171, 173, 173, 185, 185, 187, 187, 188, 188, 193, 193, 202, 202, 202, 202, 212, 212, 224, 224, 224, 224, 229, 229, 229, 229, 242, 242, 249, 249, 262, 262, 270, 270, 276, 276, 309, 309, 309, 309, 312, 312, 316, 316, 319, 319, 331, 331, 358, 358, 365, 365, 372, 372, 376, 376, 378, 378, 443, 443, 463, 463, 465, 465, 474, 474, 573, 573, 581, 581, 589, 589, 592, 592, 592, 592, 603, 603, 605, 605, 606, 606, 612, 612, 618, 618, 619, 619, 620, 620, 739, 739, 741, 741, 748, 748, 750, 750, 764, 764, 765, 765, 932, 932, 934, 934, 935, 935, 935, 935, 966, 966, 968, 968, 1194, 1194, 1232, 1232, 1240, 1240, 1250, 1250, 1254, 1254, 1258, 1258, 1263, 1263, 1265, 1265, 1283, 1283, 1298, 1298, 1326, 1326, 1372, 1372], "q = (0, 1/2, 1/2)": [9, 9, 31, 31, 44, 44, 48, 48, 53, 53, 55, 55, 62, 62, 63, 63, 68, 68, 73, 73, 76, 76, 78, 78, 80, 80, 81, 81, 82, 82, 87, 87, 88, 88, 92, 92, 94, 94, 102, 102, 103, 103, 105, 105, 106, 106, 112, 112, 116, 116, 119, 119, 121, 121, 121, 121, 127, 127, 136, 136, 136, 136, 140, 140, 141, 141, 142, 142, 152, 152, 157, 157, 157, 157, 166, 166, 170, 170, 171, 171, 174, 174, 180, 180, 190, 190, 190, 190, 198, 198, 198, 198, 204, 204, 209, 209, 218, 218, 220, 220, 233, 233, 233, 233, 239, 239, 252, 252, 258, 258, 261, 261, 283, 283, 301, 301, 309, 309, 315, 315, 320, 320, 323, 323, 337, 337, 341, 341, 365, 365, 367, 367, 376, 376, 376, 376, 451, 451, 452, 452, 474, 474, 478, 478, 573, 573, 574, 574, 591, 591, 591, 591, 596, 596, 597, 597, 606, 606, 607, 607, 615, 615, 616, 616, 619, 619, 620, 620, 740, 740, 741, 741, 757, 757, 757, 757, 763, 763, 763, 763, 933, 933, 933, 933, 935, 935, 935, 935, 967, 967, 969, 969, 1195, 1195, 1202, 1202, 1244, 1244, 1244, 1244, 1249, 1249, 1252, 1252, 1271, 1271, 1283, 1283, 1297, 1297, 1305, 1305, 1311, 1311, 1331, 1331], "q = (1/2, 1/2, 0)": [28, 28, 28, 28, 46, 46, 46, 46, 52, 52, 52, 52, 62, 62, 62, 62, 64, 64, 64, 64, 72, 72, 72, 72, 78, 78, 78, 78, 82, 82, 82, 82, 89, 89, 89, 89, 98, 98, 98, 98, 101, 101, 101, 101, 108, 108, 108, 108, 114, 114, 114, 114, 117, 117, 117, 117, 131, 131, 131, 131, 134, 134, 134, 134, 149, 149, 149, 149, 156, 156, 156, 156, 162, 162, 162, 162, 168, 168, 168, 168, 178, 178, 178, 178, 186, 186, 186, 186, 200, 200, 200, 200, 207, 207, 207, 207, 222, 222, 222, 222, 233, 233, 233, 233, 247, 247, 247, 247, 262, 262, 262, 262, 298, 298, 298, 298, 311, 311, 311, 311, 317, 317, 317, 317, 339, 339, 339, 339, 372, 372, 372, 372, 379, 379, 379, 379, 456, 456, 456, 456, 467, 467, 467, 467, 577, 577, 577, 577, 591, 591, 591, 591, 602, 602, 602, 602, 610, 610, 610, 610, 612, 612, 612, 612, 617, 617, 617, 617, 742, 742, 742, 742, 749, 749, 749, 749, 765, 765, 765, 765, 933, 933, 933, 933, 935, 935, 935, 935, 967, 967, 967, 967, 1196, 1196, 1196, 1196, 1244, 1244, 1244, 1244, 1256, 1256, 1256, 1256, 1271, 1271, 1271, 1271, 1305, 1305, 1305, 1305, 1330, 1330, 1330, 1330], "q = (1/2, 0, 1/2)": [31, 31, 31, 31, 43, 43, 48, 48, 51, 51, 55, 55, 61, 61, 64, 64, 66, 66, 70, 70, 72, 72, 74, 74, 76, 76, 78, 78, 84, 84, 86, 86, 88, 88, 89, 89, 98, 98, 102, 102, 105, 105, 108, 108, 112, 112, 112, 112, 114, 114, 115, 115, 123, 123, 123, 123, 128, 128, 133, 133, 134, 134, 141, 141, 146, 146, 148, 148, 149, 149, 153, 153, 154, 154, 163, 163, 164, 164, 166, 166, 172, 172, 178, 178, 179, 179, 181, 181, 198, 198, 202, 202, 203, 203, 212, 212, 221, 221, 228, 228, 234, 234, 234, 234, 252, 252, 254, 254, 258, 258, 264, 264, 293, 293, 294, 294, 312, 312, 313, 313, 315, 315, 322, 322, 329, 329, 339, 339, 369, 369, 373, 373, 378, 378, 379, 379, 460, 460, 461, 461, 463, 463, 464, 464, 572, 572, 574, 574, 590, 590, 592, 592, 602, 602, 603, 603, 610, 610, 610, 610, 612, 612, 613, 613, 616, 616, 616, 616, 741, 741, 741, 741, 756, 756, 757, 757, 760, 760, 762, 762, 934, 934, 934, 934, 934, 934, 935, 935, 967, 967, 968, 968, 1192, 1192, 1197, 1197, 1246, 1246, 1249, 1249, 1258, 1258, 1259, 1259, 1271, 1271, 1282, 1282, 1297, 1297, 1303, 1303, 1309, 1309, 1320, 1320], "q = (1/2, 1/2, 1/2)": [33, 33, 33, 33, 44, 44, 44, 44, 55, 55, 55, 55, 59, 59, 59, 59, 72, 72, 72, 72, 75, 75, 75, 75, 76, 76, 76, 76, 84, 84, 84, 84, 91, 91, 91, 91, 100, 100, 100, 100, 107, 107, 107, 107, 107, 107, 107, 107, 114, 114, 114, 114, 125, 125, 125, 125, 132, 132, 132, 132, 138, 138, 138, 138, 145, 145, 145, 145, 153, 153, 153, 153, 156, 156, 156, 156, 166, 166, 166, 166, 174, 174, 174, 174, 181, 181, 181, 181, 202, 202, 202, 202, 207, 207, 207, 207, 223, 223, 223, 223, 235, 235, 235, 235, 255, 255, 255, 255, 260, 260, 260, 260, 293, 293, 293, 293, 313, 313, 313, 313, 316, 316, 316, 316, 336, 336, 336, 336, 370, 370, 370, 370, 379, 379, 379, 379, 460, 460, 460, 460, 464, 464, 464, 464, 573, 573, 573, 573, 591, 591, 591, 591, 603, 603, 603, 603, 610, 610, 610, 610, 612, 612, 612, 612, 616, 616, 616, 616, 741, 741, 741, 741, 757, 757, 757, 757, 761, 761, 761, 761, 934, 934, 934, 934, 935, 935, 935, 935, 968, 968, 968, 968, 1194, 1194, 1194, 1194, 1247, 1247, 1247, 1247, 1259, 1259, 1259, 1259, 1277, 1277, 1277, 1277, 1298, 1298, 1298, 1298, 1316, 1316, 1316, 1316]}, "dispersion_cm-1": {"(ζ, 0, 0)": {"ζ = 0": [-19, -16, -9, 0, 0, 0, 34, 37, 41, 48, 50, 55, 57, 59, 62, 64, 65, "…", 1314, 1322, 1329, 1333, 1375], "ζ = 1/4*": [-22, -16, 23, 24, 31, 34, 39, 44, 47, 53, 53, 56, 57, 60, 61, "…", 1314, 1322, 1329, 1329, 1356], "ζ = 1/2": [-16, -16, 35, 35, 44, 44, 46, 46, 54, 54, 56, 56, 59, 59, 62, 62, 67, 67, 67, 67, 70, 70, 72, 72, 75, 75, 77, 77, 83, 83, "…", 1278, 1278, 1297, 1297, 1314, 1314, 1323, 1323, 1334, 1334]}, "(0, ζ, 0)": {"ζ = 0": [-19, -16, -9, 0, 0, 0, 34, 37, 41, 48, 50, 55, 57, 59, 62, 64, 64, "…", 1307, 1322, 1329, 1372, 1372], "ζ = 1/4*": [-14, -8, 8, 11, 12, 25, 30, 31, 45, 47, 51, 54, 57, 61, 61, "…", 1304, 1323, 1328, 1372, 1372], "ζ = 1/2": [-10, -10, 21, 21, 22, 22, 34, 34, 48, 48, 51, 51, 57, 57, 59, 59, 65, 65, 68, 68, 72, 72, 78, 78, 79, 79, 81, 81, 84, 84, "…", 1265, 1265, 1283, 1283, 1298, 1298, 1326, 1326, 1372, 1372]}, "(0, 0, ζ)": {"ζ = 0": [-19, -16, -9, 0, 0, 0, 34, 37, 41, 48, 50, 55, 57, 59, 62, 64, 64, "…", 1315, 1322, 1329, 1333, 1372], "ζ = 1/6*": [-22, -13, 10, 17, 18, 36, 38, 40, 45, 48, 51, 55, 57, 61, 62, "…", 1316, 1317, 1325, 1331, 1363], "ζ = 1/4*": [-22, -15, 18, 24, 27, 42, 43, 46, 48, 50, 54, 54, 59, 61, 62, "…", 1311, 1320, 1320, 1327, 1354], "ζ = 1/2": [-18, -18, 34, 34, 45, 45, 48, 48, 50, 50, 55, 55, 63, 63, 63, 63, 68, 68, 72, 72, 76, 76, 78, 78, 78, 78, 83, 83, 87, 87, "…", 1291, 1291, 1292, 1292, 1302, 1302, 1312, 1312, 1331, 1331]}}, "density_of_states": {"bin_width_cm-1": 100, "percent_of_modes": [18, 23, 11, 10, 4, 5, 7, 6, 0, 6, 0, 1, 7, 3], "percent_imaginary": 0.4}, "mean_frequency_cm-1": null, "zero_point_energy_meV_per_atom": null, "vibrational_entropy_J_per_K_mol_atoms": null, "isochoric_heat_capacity_J_per_K_mol_atoms": null}, "structure": {"cell": {"a": 8.126, "b": 17.39, "c": 7.137}, "sites": [["Ba", "4c", 0.1841, 0.25, 0.1371], ["Ba", "8d", 0.039, 0.1215, 0.6537], ["Zn", "8d", 0.0688, 0.5822, 0.909], ["B", "4c", 0.3083, 0.25, 0.5619], ["B", "8d", 0.2507, 0.0392, 0.0977], ["O", "4c", 0.2513, 0.25, 0.742], ["O", "8d", 0.0888, 0.5506, 0.6547], ["O", "8d", 0.1632, 0.0996, 0.0213], ["O", "8d", 0.1638, 0.6828, 0.9625], ["O", "8d", 0.1831, 0.5328, 0.115], ["F", "4c", -0.0054, 0.25, 0.4364]], "relaxed_in": "r²SCAN", "starting_structure": "a calculated one from the Materials Project"}, "ground_state": {"method": "r²SCAN", "program": "our DFT code", "energy_above_hull_meV_per_atom": 10, "magnetic_order": "none"}, "notes_on_the_results": {"notes": ["There are imaginary modes at 4 of the 8 wavevectors that were calculated. The lowest calculated mode is 19i cm⁻¹ at Γ. It has 59% of its kinetic energy on O and 37% on Ba. O moves furthest. So the crystal would probably distort at 0 K, unless zero-point motion prevents it. Heat can make such a structure stable, which harmonic phonons can't show.", "The sums over the modes don't count as values, since they need every mode to be real. With every imaginary mode, which is 0.4% of all, taken as a real one of the same size, the sums over the zone give a mean frequency of 426 cm⁻¹, a zero-point energy of 79.1 meV per atom, and at 298 K an entropy of 23.8 and a heat capacity of 17.7 J/(K·mol of atoms). The lowest gap in the spectrum runs from 387 to 442 cm⁻¹."]}, "run_times": {"this_property": ["Our DFT code, r²SCAN single point, 255 runs: from 36 s (72 atoms, 32 k-points) to 5.3 min (144 atoms, 16 k-points) on 16 vCPUs (AMD EPYC), summing to 6.5 h.", "Our DFT code, r²SCAN DFPT permittivity and Born charges with their ground state (72 atoms, 12 k-points, further k-points of its own for the field's response): 67 s on 16 vCPUs (AMD EPYC).", "phonopy, phonon spectrum and thermal properties from given force constants (72 atoms): 27 s on 4 vCPUs (AMD EPYC).", "phonopy, phonon density of states from given force constants (72 atoms): 7 s on 4 vCPUs (AMD EPYC).", "phonopy, phonon dispersion from given force constants (72 atoms): 5 s on 4 vCPUs (AMD EPYC).", "Together these used 105 vCPU-hours."]}}